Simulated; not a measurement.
{"title": "A matched pair for the selective deposition of HfO₂: HfCl₄, with SiMe₂(NMe₂)₂ as the inhibitor, on TiN(100) and on SiO₂", "precursor": "HfCl₄ [hafnium tetrachloride]", "inhibitor": "SiMe₂(NMe₂)₂ [bis(dimethylamino)dimethylsilane]", "co-reactant": "H₂O [water]", "series": ["Selective deposition: HfCl₄ [hafnium tetrachloride], after SiMe₂(NMe₂)₂ [bis(dimethylamino)dimethylsilane], on two surfaces. The first is each member in turn, and the second is amorphous SiO₂ with 4.1 OH per nm²", "Selective deposition: each precursor, after SiMe₂(NMe₂)₂ [bis(dimethylamino)dimethylsilane], on two surfaces. The first is bare TiN(100), and the second is amorphous SiO₂ with 4.1 OH per nm²", "Selective deposition: HfCl₄ [hafnium tetrachloride], after each inhibitor, on two surfaces. The first is bare TiN(100), and the second is amorphous SiO₂ with 4.1 OH per nm²"], "method": "Plane-wave PAW DFT, on periodic slabs. Learned potentials quenched any glass and proposed the poses and paths, and r²SCAN+rVV10 refined the lowest, so it gives the structures, bond lengths and charges. The other functionals' energies are single points on those structures, with hybrids only where the slab has a gap. A lower pose or path may exist, and only a few sorts of first reaction were searched. On a layer those were up to three sorts at what is left of the surface, and one attack on the inhibitor.", "known_errors": "Such calculations failed our test of whether they predict a measured selectivity. A kinetic rule, which we fixed beforehand, turned their energies into a call of growth on one surface, on the other, or with no selectivity. It was right for 22 of 50 published cases (44%), where always saying “no selectivity” is right for 25. Of the 25 selective cases it got 6 and had 3 backwards, and it called 9 of the other 25 selective. Where all the functionals agreed it was right for 19 of 38. On 24 further cases it got 11, as does that same guess. This tests the slabs, the energies and that rule together, and says nothing of any one energy's accuracy. The simpler comparisons of rates that are given here weren't tested themselves, and neither they nor the methods' agreement should be read as a forecast of whether or where a film grows. Each surface is one small, ideal patch, which is taken to stay as it is. A rate is that of the most reactive site that was found, however scarce, so a face with few such sites can seem as reactive as one with many. Steps, grain boundaries, dirt, later reactions, the precursor's decomposition in the gas and the growth of nuclei are left out, so a ratio of first steps' rates isn't a film's selectivity. This method's transition states missed our check against measurements: r²SCAN+rVV10 put 18 of 19, mostly of small molecules on silicon and metals, lower against the gas than experiments do, and was off by 0.38 eV on average (76% of their mean size, or 3.7 decades in a rate at 250 °C), and rev-vdW-DF2 by 0.30 eV (59%). A second check judged r²SCAN+rVV10's mean errors by pass marks that we fixed beforehand. Its measurements are mostly of small molecules, and its desorptions mostly of weakly bound ones, near 200 K. The 55 free-energy barriers to desorption from metals were 22% off, mostly too high, which passes, but is no better than guessing one value for all (rev-vdW-DF2 was 30% off, mostly too low, and misses). Without Au and Ag r²SCAN+rVV10's error is 32%, which would miss. The 31 on bare oxides and graphite were 18% off, which passes (rev-vdW-DF2 was 29% off, and misses). The 20 prefactors of desorption were 1.5 decades off, mostly too high, which only just passes, but is no better than guessing one value for all. The 16 free-energy barriers to a first reaction on metals were 26% off, mostly too low, which misses (rev-vdW-DF2 was 26% off, mostly too low, and misses). The 14 free-energy barriers to a layer's decomposition on metals were 51% off, mostly too high, which misses, and is no better than guessing one value for all (rev-vdW-DF2 was 50% off, and misses). The worst was four times too high, in a perfect layer that left its fragments no free site, and 3 more layers gave no value. The 10 chances that a precursor reacts at a collision were 4.2 decades off, too high in 8, which misses, and is no better than guessing one value for all (rev-vdW-DF2 was 4.0 decades off, too high in 8, and misses). About half of those references are our estimates from the dose that saturates a face, whereas the calculation is for its best site. The 12 chances that H₂ or CH₄ reacts at a collision with a metal were 1.6 decades off, too high in 12, which passes (rev-vdW-DF2 was 1.0 decades off, too high in 10, and passes). The 43 full layers' densities were 27% off, which misses. On metals the outcome was right for 42 of 43 molecules that react on heating, and 18 of 27 that leave whole, which misses. Another 5 of its slowest cases hadn't ended. No rate was checked for a precursor of Mo, Ru or Hf, on a native oxide, or for any precursor on a layer. The SiO₂ slab isn't in its lowest form. The values here count from the slab as it was prepared, unless they say otherwise.", "definitions": "Energies are electronic ones, in eV, with no zero-point term. A binding energy, a top and a reaction energy count from the surface and the molecule apart, and are negative where they lie lower. A reaction's top is its highest saddle, or what stands in for one, and its products may lie higher still. Its barrier is that top above the whole molecule's bound state, as it's given. No barrier was searched between that state and the gas or a path's start, so the desorption barrier is taken as the binding's size. A reaction's values are those of the site where its path was followed, and its product may lie lower at another. A table of the fastest reaction's rates takes each method's own fastest at each temperature. But on a layer each reaction's way in from the gas was followed too, and gives the top where it's the harder step. A layer's loss counts from the intact layer, with any co-reactant apart. It's that of one of the better-held molecules, so a weaker one may go sooner, and the last ones later. A method that has no value for it is given r²SCAN+rVV10's in the fates. Those and the uptakes are a freshly dosed layer's, before any co-reactant. A star marks what is bound to the surface, and ·H a molecule or ligand that has taken up a hydrogen.", "rates": {"about": "Rates are by transition-state theory, from each named method's energies on r²SCAN+rVV10's structures, with a value for each temperature. The spread is the range of the methods' logarithms. rev-vdW-DF2 and optB88-vdW are close kin, so their agreement shows little. Gases are ideal, with their translation, rigid rotation, symmetry number and spin. Calculated vibrations are r²SCAN+rVV10's harmonic ones, of the whole molecule and of the surface's light atoms that it engages. A small imaginary one counts as real, and any under 50 cm⁻¹ is raised to that. Vibrations from the clean face are r²SCAN+rVV10's harmonic ones for the same sort of state without the inhibitor, so they leave out any entropy that crowding takes. Estimated vibrations come from a rule of ours, which turns a gas's rigid motions into soft vibrations and is fitted to calculated ones, so their prefactors are only typical ones. On 919 calculated states, most of them outside that fit, it misses the free energy's thermal part by 12% on average (about 13-fold in a rate at 280 °C), and by far more with bulky ligands, so it's shifted to match a like calculated state where there is one. Every site is taken to cover 0.2 nm², to match the calculated one, to ignore its neighbours and to trap each molecule that strikes it while it's empty. Desorption follows from that by detailed balance. “At once” marks a constant over kT/h, about 10¹³ s⁻¹, where this theory fails and no spread is given. A reaction's rate is how fast an unreacted site is converted for good, if that were its only reaction. A product can fall back until its by-product leaves, or until a further step uses it up, which is assumed to take a second. Only the time that a site spends unreacted is counted, so a rate can exceed that step's. A layer's group that leaves as a molecule counts as lost only once it's in the gas. An H atom that splits off an arriving molecule on a metal is assumed not to return. The rate includes the wait for a molecule, so it can't exceed the collisions, and methods that all reach that limit may still differ on the barrier. Tunnelling, other conformers and a weakly bound molecule's free gliding are left out, so the spread isn't the whole error. These are single steps on an ideal face, and not rates of growth.", "celsius": [150, 250, 350], "pressures_Pa": {"precursor": 10, "inhibitor": 100, "co-reactant": 100}}, "surfaces": {"TiN(100)": {"is": "bare TiN(100)", "work_function_eV": {"r²SCAN+rVV10": 2.79}}, "SiO₂": {"is": "amorphous SiO₂ with 4.1 OH per nm²", "note": "This is one patch of 1.5 nm² of one glass, whose sites differ from each other and from other patches'. It has strained small rings, and hollows about 5 Å deep.", "slab's_band_edges_from_the_vacuum_eV": {"r²SCAN+rVV10": {"highest_filled": -8.15, "lowest_empty": -1.93}, "HSE06-D3(BJ)": {"highest_filled": -9.09, "lowest_empty": -1.75}}}}, "precursor_on_the_clean_surfaces": {"TiN(100)": {"cell": "1.16 nm², 104 atoms before the gas, 3×3 k-points and 510 eV", "whole_molecule": {"held_by": "1 bond between its Hf and the face's N and 4 bonds between its Cl and the face's Ti", "shortest_distances_Å": {"its Hf to the face's N": 2.02, "its Cl to the face's Ti": 2.61}, "its_most_stretched_bond": "Hf–Cl, by 7%", "bader_charge_of_the_bound_molecule_e": -0.6, "binding_energy_eV": {"r²SCAN+rVV10": -3.68, "rev-vdW-DF2": -3.2, "optB88-vdW": -3.35, "spread": "0.48 eV (13%)"}, "vibrations": "calculated", "desorption": {"log10_prefactor_per_second_at_250_C": 18.3, "log10_rate_constant_per_second": {"r²SCAN+rVV10": [-24.1, -16.0, -10.5], "rev-vdW-DF2": [-18.4, -11.3, -6.6], "optB88-vdW": [-20.2, -12.8, -7.8], "spread": [5.7, 4.7, 3.9]}}}, "fastest_reaction_by_r²SCAN+rVV10_at_250_C": {"equation": "HfCl₄ → HfCl₃* + Cl*", "doubts": ["Some of these results are doubtful; see the notes after them."], "sort": "scission of its Hf–Cl bond", "lengths_at_its_top_Å": {"Hf–Cl, parting": 3.93}, "bader_charge_of_the_gas's_atoms_at_its_end_e": -0.65, "vibrations": "calculated", "log10_prefactor_per_second_at_250_C": 13.5, "notes_on_the_results": {"doubts": ["By r²SCAN+rVV10 at 250 °C its product mostly falls back, so its rate rests on the assumed further step, and would be higher if that is quicker."]}}}, "SiO₂": {"cell": "1.45 nm², 101 atoms before the gas, 1×1 k-points and 540 eV", "whole_molecule": {"held_by": "2 bonds between its Hf and the face's O and 2 hydrogen bonds between its Cl and the face's H", "shortest_distances_Å": {"its Hf to the face's O": 2.32, "its Cl to the face's H": 2.36}, "its_most_stretched_bond": "Hf–Cl, by 6%", "bader_charge_of_the_bound_molecule_e": -0.04, "binding_energy_eV": {"r²SCAN+rVV10": -1.32, "rev-vdW-DF2": -1.03, "optB88-vdW": -1.28, "HSE06-D3(BJ)": -1.36, "ωB97M-V": -1.44, "spread": "0.41 eV (31%)"}, "vibrations": "calculated", "desorption": {"log10_prefactor_per_second_at_250_C": 17.4, "log10_rate_constant_per_second": {"r²SCAN+rVV10": [3.0, 5.7, 7.6], "rev-vdW-DF2": [6.4, 8.5, 9.9], "optB88-vdW": [3.5, 6.2, 8.0], "HSE06-D3(BJ)": [2.5, 5.4, 7.3], "ωB97M-V": [1.6, 4.6, 6.7], "spread": [4.8, 3.9, 3.2]}}}, "fastest_reaction_by_r²SCAN+rVV10_at_250_C": {"equation": "O–H* + HfCl₄ → O–HfCl₃* + HCl", "sort": "exchange of its Cl with the face's O–H", "lengths_at_its_top_Å": {"O–H, parting": 1.39, "H–Cl, forming": 1.43, "Hf–O, forming": 2.1}, "reaction_energy_with_the_by_product_in_the_gas_eV": {"r²SCAN+rVV10": -0.56, "rev-vdW-DF2": -0.43, "optB88-vdW": -0.59, "HSE06-D3(BJ)": -0.66, "ωB97M-V": -0.67, "spread": "0.24 eV (43%)"}, "desorption_barrier_of_the_by_product_eV": {"r²SCAN+rVV10": 0.5, "rev-vdW-DF2": 0.4, "optB88-vdW": 0.49, "HSE06-D3(BJ)": 0.43, "ωB97M-V": 0.49, "spread": "0.10 eV (20%)"}, "vibrations": "calculated", "log10_prefactor_per_second_at_250_C": 12.5}}}, "inhibitor_on_the_clean_surfaces": {"TiN(100)": {"cell": "1.16 nm², 104 atoms before the gas, 3×3 k-points and 510 eV", "whole_molecule": {"held_by": "2 bonds between its N and the face's Ti", "shortest_distances_Å": {"its N to the face's Ti": 2.5}, "its_most_stretched_bond": "Si–N, by 4%", "bader_charge_of_the_bound_molecule_e": -0.07, "binding_energy_eV": {"r²SCAN+rVV10": -1.43, "rev-vdW-DF2": -1.17, "optB88-vdW": -1.4, "spread": "0.26 eV (18%)"}, "vibrations": "calculated", "desorption": {"log10_prefactor_per_second_at_250_C": 20.5, "log10_rate_constant_per_second": {"r²SCAN+rVV10": [4.8, 7.8, 9.8], "rev-vdW-DF2": [7.9, 10.3, 11.9], "optB88-vdW": [5.2, 8.2, 10.1], "spread": [3.1, 2.5, 2.1]}}}, "fastest_reaction_by_r²SCAN+rVV10_at_250_C": {"equation": "SiMe₂(NMe₂)₂ → SiMe₂(NMe₂)* + NMe₂*", "doubts": ["Some of these results are doubtful; see the notes after them."], "sort": "scission of its Si–NMe₂ bond", "lengths_at_its_top_Å": {"Si–N, parting": 2.28}, "bader_charge_of_the_gas's_atoms_at_its_end_e": 0.17, "vibrations": "calculated", "log10_prefactor_per_second_at_250_C": 11.1, "notes_on_the_results": {"doubts": ["Its reaction energy is that of a lower form of the product, to which no way was calculated."]}}, "other_reactions": [{"equation": "SiMe₂(NMe₂)₂ → C₆H₁₇N₂Si* + H*, by C–H scission, with the H going to the face's N", "notes_on_the_results": {"doubts": ["At 250 °C its product mostly falls back."]}}, {"equation": "SiMe₂(NMe₂)₂ → C₆H₁₇N₂Si* + H*, by C–H scission, on the face's metal atoms"}]}, "SiO₂": {"cell": "1.45 nm², 101 atoms before the gas, 1×1 k-points and 540 eV", "whole_molecule": {"held_by": "2 hydrogen bonds between its N and the face's H", "shortest_distances_Å": {"its N to the face's H": 1.6}, "bader_charge_of_the_bound_molecule_e": 0.17, "binding_energy_eV": {"r²SCAN+rVV10": -1.3, "rev-vdW-DF2": -1.23, "optB88-vdW": -1.45, "HSE06-D3(BJ)": -1.28, "ωB97M-V": -1.21, "spread": "0.24 eV (18%)"}, "vibrations": "calculated", "desorption": {"log10_prefactor_per_second_at_250_C": 20.2, "log10_rate_constant_per_second": {"r²SCAN+rVV10": [5.7, 8.5, 10.3], "rev-vdW-DF2": [6.5, 9.1, 10.9], "optB88-vdW": [3.9, 7.0, 9.1], "HSE06-D3(BJ)": [5.9, 8.6, 10.4], "ωB97M-V": [6.7, 9.3, 11.0], "spread": [2.8, 2.3, 1.9]}}}, "fastest_reaction_by_r²SCAN+rVV10_at_250_C": {"equation": "O–H* + SiMe₂(NMe₂)₂ → O–SiMe₂(NMe₂)* + HNMe₂", "sort": "exchange of its NMe₂ with the face's O–H", "lengths_at_its_top_Å": {"O–H, parting": 1.95, "H–N, forming": 1.02, "Si–O, forming": 2.2}, "desorption_barrier_of_the_by_product_eV": {"r²SCAN+rVV10": 0.41, "rev-vdW-DF2": 0.37, "optB88-vdW": 0.54, "HSE06-D3(BJ)": 0.41, "ωB97M-V": 0.45, "spread": "0.17 eV (41%)"}, "vibrations": "calculated", "log10_prefactor_per_second_at_250_C": 11.3}}}, "inhibitor_layers": {"TiN(100)": {"form": "a layer of SiC₄H₁₂N and C₂H₆N from SiMe₂(NMe₂)₂, held by Si–N and N–Ti bonds (SiMe₂(NMe₂)₂ → SiC₄H₁₂N* + C₂H₆N*)", "molecules_in_the_cell": 2, "molecules_per_nm2": 1.1, "height_Å": 4.0, "bonds_to_the_face_of_its_largest_fragment": {"Si–N": {"for_each_molecule": 1.0, "mean_Å": 1.73}, "N–Ti": {"for_each_molecule": 1.0, "mean_Å": 2.36}}, "share_of_the_face_hidden_from_above": 0.72, "widest_opening_from_above_Å": 2.9, "widest_opening_with_one_missing_Å": 9.0, "energy_of_adding_the_first_eV": {"r²SCAN+rVV10": -1.53, "rev-vdW-DF2": -1.19, "optB88-vdW": -1.41, "spread": "0.34 eV (22%)"}, "loss_by_heat": {"equation": "C₄H₁₂NSi* → CH₃* + C₃H₉NSi*", "doubts": ["Only the scission of one of each molecule's Si–C bonds was searched. Its other bonds may part far sooner.", "Some of these results are doubtful; see the notes after them."], "vibrations": "calculated and estimated", "log10_rate_of_crossing_its_top_per_molecule_per_second": {"r²SCAN+rVV10": [-7.1, -3.3, -0.7], "rev-vdW-DF2": [-7.4, -3.5, -0.9], "optB88-vdW": [-7.6, -3.6, -1.0], "spread": [0.5, 0.3, 0.3]}, "notes_on_the_results": {"doubts": ["By r²SCAN+rVV10 at 250 °C its product mostly falls back, so its rate of crossing is an upper limit on its decomposing by this path.", "In C₄H₁₂NSi* → CH₃* + C₃H₉NSi* nothing was followed to the gas. Its products lie where the path ended, which may be far above their lowest places. So the molecule may decompose nearly as fast as it crosses that top."]}}, "loss_by_H₂O": {"equation": "C₄H₁₂NSi* + H₂O → C₄H₁₃NOSi + H*", "doubts": ["An estimate of a top's vibrations is raised by 0.13 eV at 500 K, which is the median excess of the calculated ones in like losses.", "Some of these results are doubtful; see the notes after them."], "reaction_energy_with_the_by_product_in_the_gas_eV": {"r²SCAN+rVV10": 1.08, "rev-vdW-DF2": 0.92, "optB88-vdW": 1.06, "spread": "0.16 eV (15%)"}, "vibrations": "calculated and estimated", "notes_on_the_results": {"doubts": ["A constrained structure stands in for its transition state, so its rate is rough.", "This is of H₂O's binding. No bound state of the whole molecule was found."]}}}, "SiO₂": {"form": "a layer of SiC₄H₁₂N from SiMe₂(NMe₂)₂, held by Si–O bonds, in place of some of the face's H (SiMe₂(NMe₂)₂ + H* → SiC₄H₁₂N* + C₂H₇N)", "molecules_in_the_cell": 3, "molecules_per_nm2": 2.1, "height_Å": 3.8, "bonds_to_the_face": {"Si–O": {"for_each_molecule": 1.0, "mean_Å": 1.68}}, "share_of_the_face_hidden_from_above": 0.74, "widest_opening_from_above_Å": 4.0, "widest_opening_with_one_missing_Å": 6.1, "face's_protons_left_in_the_cell": {"O–H": 3}, "energy_of_adding_the_first_eV": {"r²SCAN+rVV10": -1.47, "rev-vdW-DF2": -1.4, "optB88-vdW": -1.56, "HSE06-D3(BJ)": -1.49, "ωB97M-V": -1.41, "spread": "0.16 eV (11%)"}, "loss_by_heat": {"equation": "C₄H₁₂NOSi* + H* → C₄H₁₃NOSi", "doubts": ["Some of these results are doubtful; see the notes after them."], "reaction_energy_with_the_by_product_in_the_gas_eV": {"r²SCAN+rVV10": 2.52, "rev-vdW-DF2": 2.26, "optB88-vdW": 2.59, "HSE06-D3(BJ)": 2.54, "ωB97M-V": 2.56, "spread": "0.33 eV (13%)"}, "vibrations": "calculated", "log10_rate_per_molecule_per_second": {"r²SCAN+rVV10": [-11.2, -6.6, -3.4], "rev-vdW-DF2": [-9.2, -4.9, -2.0], "optB88-vdW": [-10.5, -5.7, -2.6], "HSE06-D3(BJ)": [-10.9, -6.3, -3.2], "ωB97M-V": [-10.9, -6.3, -3.2], "spread": [2.0, 1.7, 1.4]}, "notes_on_the_results": {"doubts": ["Another proposed path, which might be lower, came to nothing in DFT.", "A path with a saddle 0.22 eV lower was passed over, for its poorer product or its other stages.", "The layer is crowded, in that its weakest molecule gains 0.5 eV less than a lone one in r²SCAN+rVV10. Any one molecule's loss can relieve that, so a fast loss may only thin the layer."]}}, "loss_by_H₂O": {"equation": "C₄H₁₂NSi* + H₂O → C₄H₁₃NOSi + H*", "doubts": ["Some of these results are doubtful; see the notes after them."], "reaction_energy_with_the_by_product_in_the_gas_eV": {"r²SCAN+rVV10": 0.35, "rev-vdW-DF2": 0.25, "optB88-vdW": 0.52, "HSE06-D3(BJ)": 0.47, "ωB97M-V": 0.52, "spread": "0.27 eV (77%)"}, "vibrations": "calculated", "notes_on_the_results": {"doubts": ["The layer is crowded, in that its weakest molecule gains 0.5 eV less than a lone one in r²SCAN+rVV10. Any one molecule's loss can relieve that, so a fast loss may only thin the layer."]}}}}, "precursor_on_a_full_layer": {"TiN(100)": {"note": "These take the layer as given, though r²SCAN+rVV10 doesn't show it to stay at 350 °C.", "cell": "1.78 nm², with 214 atoms in the slab and its layer, 2×2 k-points and a cutoff of 510 eV", "not_searched": ["No further reaction was searched, since in the learned potential the precursor reacts freely with the face itself."], "whole_molecule": {"held_by": "bonding of its Hf to an inhibitor's N, bonding of its Hf to the face's N and bonding of its Cl to the face's Ti", "shortest_distances_Å": {"its Cl to the face's Ti": 2.53, "its Hf to the face's N": 2.2, "its Hf to an inhibitor's N": 2.17}, "height_of_its_Hf_above_the_undisturbed_layer's_highest_heavy_atom_Å": -0.6, "bader_charge_of_the_bound_molecule_e": -0.43, "binding_energy_eV": {"r²SCAN+rVV10": -3.01, "rev-vdW-DF2": -2.54, "optB88-vdW": -2.73, "spread": "0.47 eV (16%)"}, "vibrations": "estimated", "desorption": {"log10_prefactor_per_second_at_250_C": 18.0, "log10_rate_constant_per_second": {"r²SCAN+rVV10": [-17.1, -10.3, -5.8], "rev-vdW-DF2": [-11.5, -5.9, -2.1], "optB88-vdW": [-13.8, -7.7, -3.6], "spread": [5.6, 4.4, 3.7]}}}, "fastest_reaction_by_r²SCAN+rVV10_at_250_C": {"equation": "HfCl₄ → HfCl₃* + Cl*", "doubts": ["Some of these results are doubtful; see the notes after them."], "sort": "scission of its Hf–Cl bond", "lengths_at_its_top_Å": {"Hf–Cl, parting": 3.46}, "vibrations": "from the clean face and estimated", "log10_prefactor_per_second_at_250_C": 13.1, "notes_on_the_results": {"doubts": ["By r²SCAN+rVV10 at 250 °C its product mostly falls back, so its rate rests on the assumed further step, and would be higher if that is quicker.", "Other bonds changed too, or an inhibitor was pushed up, and the energies include that."]}}}, "SiO₂": {"cell": "1.45 nm², with 152 atoms in the slab and its layer, 1×1 k-points and a cutoff of 540 eV", "whole_molecule": {"held_by": "bonding of its Hf to the face's O, bonding of its Hf to an inhibitor's N and hydrogen bonding of its Cl to the face's H", "shortest_distances_Å": {"its Cl to the face's H": 2.38, "its Hf to an inhibitor's N": 2.51, "its Hf to the face's O": 2.29}, "height_of_its_Hf_above_the_undisturbed_layer's_highest_heavy_atom_Å": -0.4, "bader_charge_of_the_bound_molecule_e": -0.09, "binding_energy_eV": {"r²SCAN+rVV10": -1.1, "rev-vdW-DF2": -0.74, "optB88-vdW": -1.0, "HSE06-D3(BJ)": -1.06, "ωB97M-V": -1.35, "spread": "0.61 eV (55%)"}, "vibrations": "estimated", "desorption": {"log10_prefactor_per_second_at_250_C": 17.4, "log10_rate_constant_per_second": {"r²SCAN+rVV10": [4.7, 7.1, 8.8], "rev-vdW-DF2": [8.9, 10.5, 11.6], "optB88-vdW": [5.8, 8.1, 9.6], "HSE06-D3(BJ)": [5.1, 7.4, 9.0], "ωB97M-V": [1.6, 4.7, 6.7], "spread": [7.3, 5.8, 4.9]}}}}}, "precursor_on_a_layer_with_one_molecule_missing": {"SiO₂": {"cell": "1.45 nm², with 135 atoms in the slab and its layer, 1×1 k-points and a cutoff of 540 eV", "whole_molecule": {"held_by": "bonding of its Hf to the face's O, bonding of its Hf to an inhibitor's N and hydrogen bonding of its Cl to the face's H", "shortest_distances_Å": {"its Cl to the face's H": 2.46, "its Hf to an inhibitor's N": 2.49, "its Hf to the face's O": 2.26}, "height_of_its_Hf_above_the_undisturbed_layer's_highest_heavy_atom_Å": -0.7, "bader_charge_of_the_bound_molecule_e": -0.1, "binding_energy_eV": {"r²SCAN+rVV10": -1.16, "rev-vdW-DF2": -0.82, "optB88-vdW": -1.07, "HSE06-D3(BJ)": -1.2, "ωB97M-V": -1.4, "spread": "0.58 eV (50%)"}, "vibrations": "estimated", "desorption": {"log10_prefactor_per_second_at_250_C": 18.0, "log10_rate_constant_per_second": {"r²SCAN+rVV10": [4.1, 6.8, 8.5], "rev-vdW-DF2": [8.1, 10.0, 11.3], "optB88-vdW": [5.1, 7.6, 9.2], "HSE06-D3(BJ)": [3.6, 6.4, 8.2], "ωB97M-V": [1.2, 4.4, 6.6], "spread": [6.9, 5.6, 4.7]}}}, "fastest_reaction_by_r²SCAN+rVV10_at_250_C": {"doubts": ["Some of these results are doubtful; see the notes after them."], "sort": "exchange of its Cl with the face's O–H", "lengths_at_its_top_Å": {"O–H, parting": 2.2, "H–Cl, forming": 1.32, "Hf–O, forming": 2.01}, "reaction_energy_with_the_by_product_in_the_gas_eV": {"r²SCAN+rVV10": -0.53, "rev-vdW-DF2": -0.35, "optB88-vdW": -0.58, "HSE06-D3(BJ)": -0.57, "ωB97M-V": -0.74, "spread": "0.39 eV (74%)"}, "vibrations": "from the clean face and estimated", "log10_prefactor_per_second_at_250_C": 13.1, "notes_on_the_results": {"doubts": ["Its saddle is so flat that the precursor's and the reacting atoms' vibrations show no unstable mode, so it may be only a shoulder.", "In the learned potential its products didn't keep the equation's bonds while they lay together on the surface, so only their energy apart is given.", "The search met a form of the layer that lies 0.30 eV below the one that it was given, and its energies count from that."]}}, "other_reactions": [{"r²SCAN+rVV10": {"reaction_energy_with_the_by_product_in_the_gas_eV": 0.0}, "notes_on_the_results": {"doubts": ["The search met a form of the layer that lies 0.30 eV below the one that it was given, and its energies count from that."]}}], "notes_on_the_results": {"doubts": ["The search met a form of the layer that lies 0.30 eV below the one that it was given, and its energies count from that."]}}}, "comparison": {"about": "These are calculated steps on ideal slabs, and no forecast of whether or where a film grows, even where the methods agree. A rule that we built on such steps called 22 of 50 published cases of selective deposition rightly (44%), where always saying “no selectivity” gets 25. What follows comes from the same states as the rates above. The precursor's uptake is how often an empty site gains it for at least a second. Where the bound molecule stays that long, every collision is assumed to count, less any that a calculated saddle before that state turns back. Otherwise it's the collisions times the chance of its likeliest reaction that leaves its central atom there. It has a range where a product can fall back or carry that atom off, or where the whole molecule, if it ignored its neighbours, would fill most sites but leaves within a second, as the further step that uses that state up takes a second or no time. Where r²SCAN+rVV10 has a by-product leave within that second, its calculated exit is the further step, and gives no range. By our own criterion the inhibitor stays where a lone molecule takes the layer's form within 100 s at 100 Pa, and then can't return to the gas within a second. A form that loses an H to a metal, or an acidic one to a bare metallic nitride's N or a metal's adsorbed O (whose hop to the metal is assumed), stays instead unless it's over 0.2 eV uphill in free energy, with that H adsorbed or gone as H₂ at 0.1 Pa, and always where we lack the H's energy. The layer is then taken to be complete, unless heat removes one of its molecules, or takes one over the top of a scission on a metal (other than a β hydrogen's), within a second, which may only thin it, and the precursor then has no rate. Nor has it where a form that wouldn't last crosses such a top, or loses one of two fragments other than H, sooner than it returns to the gas. Otherwise, where no form stays the surface is taken to be clean, though a few molecules may still break there, and where only another form does, whose layer wasn't calculated, the precursor has no rate. A layer is full by our own cut-off on what a further molecule gains, and a missing molecule's site is as it was before the inhibitor came. Further bonds, cross-links and reactions of a molecule's leftover ligands are left out, and only a few sorts of loss were searched. A form that has given off a by-product is assumed not to return, though on a hydroxylated oxide it might, by taking a neighbouring OH's proton.", "the_inhibitor's_fate": {"TiN(100)": {"note": "These leave out a possible way of decomposing, which wasn't searched.", "r²SCAN+rVV10": ["stays", "stays", "doesn't stay"], "rev-vdW-DF2": ["reacts too slowly to stay", "doesn't stay", "doesn't stay"], "optB88-vdW": ["stays", "stays", "doesn't stay"]}, "SiO₂": {"r²SCAN+rVV10": ["stays", "stays", "stays"], "rev-vdW-DF2": ["stays", "stays", "stays"], "optB88-vdW": ["stays", "stays", "stays"], "HSE06-D3(BJ)": ["stays", "stays", "stays"], "ωB97M-V": ["stays", "stays", "stays"]}}, "log10_of_the_precursor's_uptake_on_TiN(100)_over_that_on_SiO₂": {"without the inhibitor": {"r²SCAN+rVV10": [0.0, 0.0, 0.0], "rev-vdW-DF2": [0.1, 0.4, 1.0], "optB88-vdW": [0.0, 0.0, 0.1], "spread": [0.1, 0.4, 1.0]}}, "at_250_C": {"the inhibitor": "By r²SCAN+rVV10, on TiN(100) the inhibitor stays, and on SiO₂ it stays. On TiN(100) the layer may decompose far sooner than calculated, by a scission that wasn't searched. On TiN(100) each of its molecules keeps a reactive group on its Si, whose further reactions are left out. On SiO₂ one more molecule would still lower the free energy, by up to 0.5 eV, so a real layer may be denser, and may block better. On SiO₂ each of its molecules keeps a reactive group on its Si, whose further reactions are left out. By rev-vdW-DF2, on TiN(100) it doesn't stay.", "without the inhibitor": "By r²SCAN+rVV10, on TiN(100) the precursor binds by 3.7 eV and stays, and is assumed to be taken up at every collision, which is an upper limit, as any barrier on its way in is left out. On SiO₂ the precursor is taken up by reacting (O–H* + HfCl₄ → O–HfCl₃* + HCl), at about 10^4 s⁻¹. Its calculated uptake is within tenfold on the two by all 3 methods. It's over 1 s⁻¹ on both by all 3 methods."}}, "run_times": {"about": "Measured hours of all the calculations that this pair draws on, most of which other records share. A card is a GPU.", "programs": ["dft", "dft", "PET-MAD-S 1.6.0", "simple-dftd3 1.7"], "r²SCAN+rVV10": {"core_hours": 1148.05}, "rev-vdW-DF2": {"core_hours": 110.15}, "optB88-vdW": {"core_hours": 115.23}, "HSE06-D3(BJ)": {"core_hours": 19.72, "card_hours": 0.17}, "ωB97M-V": {"core_hours": 30.64, "card_hours": 0.32}, "searches, and other runs": {"core_hours": 671.51, "card_hours": 0.23}}}